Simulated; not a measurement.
{"formula": "C14H24Cu2O22", "space_group": "P-1", "property": "band gap", "method": {"name": "HSE06, without phonons or spin–orbit coupling", "program": "dft", "known_error": "In our tests on nine magnetic oxides of copper, HSE06's gap was always wider than the measured one, by 1.4 eV on average."}, "notes": ["The least direct gap is taken within one spin.", "HSE06's band edges were sought on its k-mesh, at points where the ground state's bands lie at or near their edges, and where its own levels pointed to a narrower gap. So a place that symmetry doesn't fix is usually taken from those bands, and is only rough.", "Excitations within a partly filled d shell can absorb light far below this gap.", "Coordinates of k are in the reciprocal axes of the conventional cell.", "The remaining notes are on the crystal's structure and ground state.", "r²SCAN binds monovalent Cu in oxides too weakly against divalent Cu and the metal, by about 0.1 eV for each Cu atom in our test against measurement. So it makes Cu₂O unstable against CuO and Cu, though the real one is stable.", "r²SCAN+rVV10 can choose the wrong magnetic order, or give one to a crystal that really has none."], "caution": "The crystal's structure or ground state is in some doubt; see the notes after the results.", "structure": {"cell": {"a": 7.671, "b": 8.636, "c": 9.347, "alpha": 61.74, "beta": 81.61, "gamma": 67.48}, "sites": [["Cu", "2i", 0.1681, 0.1088, 0.3453], ["H", "2i", 0.0078, 0.3512, 0.7887], ["H", "2i", 0.0984, 0.6391, 0.845], ["H", "2i", 0.1332, 0.6172, 0.6802], ["H", "2i", 0.2704, 0.4208, 0.5838], ["H", "2i", 0.3014, 0.6061, 0.4569], ["H", "2i", 0.3356, 0.6581, 0.9055], ["H", "2i", 0.3599, 0.9278, 0.8973], ["H", "2i", 0.4098, 0.819, 0.5593], ["H", "2i", 0.4425, 0.4293, 0.2338], ["H", "2i", 0.4459, 0.6993, 0.1638], ["H", "2i", 0.4334, 0.2708, 0.2009], ["H", "2i", 0.5071, 0.8706, 0.3935], ["C", "2i", 0.008, 0.7824, 0.1266], ["C", "2i", 0.0576, 0.0666, 0.8114], ["C", "2i", 0.1288, 0.1237, 0.6402], ["C", "2i", 0.1474, 0.0861, 0.0145], ["C", "2i", 0.2056, 0.7512, 0.0637], ["C", "2i", 0.2199, 0.9412, 0.9455], ["C", "2i", 0.2896, 0.1688, 0.016], ["O", "2i", 0.0353, 0.6479, 0.756], ["O", "2i", 0.0751, 0.0659, 0.5589], ["O", "2i", 0.0763, 0.0169, 0.1716], ["O", "2i", 0.2367, 0.6373, 0.9866], ["O", "2i", 0.2368, 0.2136, 0.5939], ["O", "2i", 0.2841, 0.5342, 0.571], ["O", "2i", 0.3081, 0.1794, 0.1443], ["O", "2i", 0.3351, 0.6582, 0.1983], ["O", "2i", 0.379, 0.2205, 0.8918], ["O", "2i", 0.3839, 0.8751, 0.4408], ["O", "2i", 0.4825, 0.698, 0.7556]], "relaxed_in": "r²SCAN+rVV10", "starting_structure": "a measured one from the Crystallography Open Database"}, "values": {"band_gap_eV": 4.42, "gap_type": "between opposite spins", "valence_top_at": "near k = (0.33, 0, −0.33)", "conduction_bottom_at": "zone-boundary point k = (0, 0, 0.5)", "least_direct_gap_eV": 4.45, "least_direct_gap_at": "zone-boundary point k = (0.5, 0, −0.5)", "sizes_of_the_largest_moments_within_atomic_spheres_μB": {"Cu": 0.78}}, "ground_state": {"method": "r²SCAN+rVV10", "program": "dft", "energy_above_hull_meV_per_atom": 133, "band_gap_eV": 2.04, "magnetic_order": "ferromagnetic", "kind_of_order_is_decided_in_this_method": false}, "notes_on_the_results": {"notes": ["The valence top is in the majority spin, and the conduction bottom in the other.", "The remaining notes are on the crystal's structure and ground state.", "The magnetic order is undecided, since the lowest states are too close to rank with confidence.", "The gap depends on the order: in r²SCAN+rVV10 and on the same k-points, another state, with opposed spins and no net moment, has a gap that is 0.07 eV wider."]}, "run_times": {"this_property": ["HSE06 single point with band energies (62 atoms, 18 k-points, bands at 6 k-points, spin-polarised): 56 s on 32 vCPUs (AMD EPYC)."]}}